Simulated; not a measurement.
{"material": "amorphous Ga₀.₆Ti₀.₄O₁.₀₃N₀.₄₄ on GaN", "family": "amorphous insulators on GaN and silicon carbide", "design": {"channel": "GaN", "host": "Ga", "guest": "Ti", "share": 0.4, "nitrogen": 0.3}, "what": "one cell of amorphous Ga₀.₆Ti₀.₄O₁.₀₃N₀.₄₄", "formula": "Ga29Ti19N21O50", "method": "Quenched from the melt with the learned potential PET-MAD, which also gave the vibrations, and relaxed with its cell in r²SCAN (our DFT code). The gap with vibrations is from one snapshot, so its difference from the gap at rest is noisy. A gap is at Γ. It passes over one filled level for every 20 anions, and up to as many empty ones that are spread over fewer than ten atoms. The optical permittivity is from r²SCAN in VASP.", "check_against_measurements": {"summary": "Barriers for holes were compared with 18 photoemission values from three groups, mostly of simple oxides on GaN. A change of insulator within one group's values was 0.63 eV off, against 1.03 eV for predicting no change, but among the metal oxides alone it was hardly better than predicting no change. Barriers for electrons failed the same check (1.6 eV off, no better than no change), and oxynitrides, the interface's own dipole and the other properties are unchecked.", "properties": {"barrier for holes": {"bar": "missed, with an error in a change of 0.63 eV, where 0.5 was allowed and predicting no change gives 1.03", "least_change_taken_as_resolved": "0.65 eV"}}, "failed": {"barrier for electrons": "an error in a change of 1.63 eV, against a bar of 0.50 and 1.60 for predicting no change"}}, "known_limit": "Against 12 measured cases on GaN and SiC, ten of this method's conduction edges were within about 0.8 eV, as often high as low. MgO's was about 3 eV too low, and that of an oxide of Al and Ti 1.5 eV too high. So a change in the barrier for electrons between insulators was no better than predicting none.", "caveats": ["By our own rule, a cell is partly crystallised if its cations' strongest Bragg peak is over half a perfect crystal's. Glassy ones have 0.15 to 0.4 of it, and some lie between.", "The hybrid's gaps of these glasses can miss those of real films by about 2 eV either way. Silica's is 9.9 eV against a measured 8.9 (Afanas'ev and Stesmans, 2000), and MgO's barriers on GaN are 2.3 eV for holes and 0.1 for electrons, against a measured 1.2 and 2.8 (Supardan and colleagues, 2019)."], "quench_ps": 15.3, "partly_crystallised": false, "density_g_cm3": 4.53, "optical_permittivity_zz": 4.878, "gap_ev": {"r2scan": 2.831, "hse06": 3.88, "dielectric_dependent_pbe0": 4.243, "dielectric_dependent_pbe0_with_vibrations": 3.838}, "cations": {"Ga": {"anions_around": 4.172, "median_bond_angstrom": 1.913}, "Ti": {"anions_around": 5.474, "median_bond_angstrom": 1.962}}, "largest_force_left_ev_angstrom": 0.014, "structure_from_learned_potential": {"lattice_angstrom": [[11.422, 0.0, 0.0], [0.0, 11.422, 0.0], [0.0, 0.0, 11.422]], "sites_fractional": [["Ga", 0.6957, 0.0911, 0.88], ["N", 0.6372, 0.2196, 0.967], ["Ga", 0.6893, 0.7865, 0.2377], ["O", 0.3647, 0.3307, 0.0195], ["N", 0.7553, 0.4568, 0.8533], ["N", 0.2419, 0.8628, 0.4931], ["O", 0.2109, 0.4696, 0.1389], ["Ga", 0.8587, 0.5507, 0.1555], ["O", 0.1887, 0.9807, 0.6953], ["Ga", 0.7025, 0.5085, 0.4847], ["N", 0.9717, 0.4543, 0.2144], ["Ti", 0.4879, 0.2061, 0.0311], ["N", 0.4076, 0.3693, 0.749], ["N", 0.443, 0.5568, 0.0959], ["Ti", 0.0126, 0.7224, 0.942], ["N", 0.6335, 0.4514, 0.625], ["O", 0.5303, 0.3179, 0.161], ["N", 0.2631, 0.1547, 0.4658], ["O", 0.4135, 0.0006, 0.7319], ["O", 0.2663, 0.7029, 0.7106], ["O", 0.8922, 0.3143, 0.0107], ["O", 0.7055, 0.6648, 0.7357], ["O", 0.8921, 0.702, 0.8088], ["O", 0.5458, 0.1935, 0.579], ["O", 0.9761, 0.8597, 0.4152], ["Ga", 0.5361, 0.9146, 0.0199], ["Ti", 0.6682, 0.3085, 0.2504], ["N", 0.4693, 0.0497, 0.1026], ["Ga", 0.9512, 0.82, 0.2566], ["Ga", 0.8008, 0.9935, 0.1053], ["Ti", 0.572, 0.6126, 0.6602], ["Ti", 0.1804, 0.5142, 0.9751], ["Ti", 0.2661, 0.0658, 0.8225], ["O", 0.2138, 0.2031, 0.7652], ["O", 0.8088, 0.2801, 0.6329], ["O", 0.1584, 0.3743, 0.8908], ["Ga", 0.8704, 0.9365, 0.5121], ["Ti", 0.3635, 0.3994, 0.1686], ["O", 0.6043, 0.9526, 0.877], ["O", 0.9719, 0.1865, 0.7879], ["O", 0.4101, 0.9973, 0.3213], ["Ga", 0.9573, 0.296, 0.1717], ["Ga", 0.0592, 0.8815, 0.7046], ["O", 0.6523, 0.8883, 0.3587], ["Ti", 0.4582, 0.643, 0.9506], ["O", 0.5908, 0.9796, 0.5452], ["N", 0.8264, 0.0919, 0.4731], ["N", 0.1804, 0.9572, 0.1907], ["Ga", 0.426, 0.6544, 0.2341], ["O", 0.7061, 0.0942, 0.7242], ["Ga", 0.897, 0.1122, 0.3233], ["O", 0.3732, 0.5216, 0.3153], ["O", 0.8801, 0.6337, 0.0132], ["O", 0.41, 0.3585, 0.4843], ["Ga", 0.6054, 0.5502, 0.1169], ["Ga", 0.1062, 0.7562, 0.4596], ["Ga", 0.3153, 0.298, 0.8647], ["Ti", 0.5948, 0.8173, 0.5032], ["Ga", 0.1075, 0.5185, 0.2682], ["Ga", 0.7371, 0.3548, 0.9833], ["N", 0.6602, 0.9164, 0.1337], ["O", 0.966, 0.4232, 0.7314], ["Ga", 0.3346, 0.9921, 0.1714], ["Ga", 0.5531, 0.066, 0.6797], ["Ga", 0.1206, 0.6153, 0.6981], ["O", 0.4129, 0.5662, 0.5872], ["O", 0.0195, 0.8352, 0.0843], ["O", 0.3906, 0.1507, 0.9018], ["O", 0.8421, 0.5486, 0.5754], ["N", 0.3354, 0.7878, 0.2109], ["O", 0.1679, 0.4184, 0.3971], ["N", 0.7255, 0.4453, 0.128], ["N", 0.4357, 0.8045, 0.9439], ["O", 0.1773, 0.0248, 0.9477], ["N", 0.919, 0.9855, 0.2139], ["O", 0.6905, 0.4085, 0.3661], ["N", 0.5009, 0.782, 0.649], ["O", 0.8375, 0.0554, 0.9614], ["Ti", 0.0765, 0.0002, 0.0818], ["Ga", 0.3403, 0.8566, 0.3622], ["N", 0.0949, 0.6964, 0.2938], ["Ti", 0.8003, 0.4239, 0.6961], ["Ti", 0.3062, 0.488, 0.4582], ["Ti", 0.8552, 0.6968, 0.6476], ["O", 0.3123, 0.5539, 0.9022], ["O", 0.78, 0.8172, 0.5709], ["Ti", 0.7648, 0.6144, 0.8886], ["Ti", 0.9184, 0.1632, 0.6376], ["O", 0.4953, 0.5898, 0.7999], ["O", 0.4559, 0.7651, 0.4295], ["O", 0.0531, 0.8463, 0.8589], ["O", 0.9557, 0.9908, 0.641], ["O", 0.6392, 0.6557, 0.4995], ["O", 0.6327, 0.65, 0.9812], ["O", 0.0467, 0.2445, 0.5772], ["O", 0.3335, 0.2802, 0.264], ["O", 0.1477, 0.668, 0.0459], ["Ga", 0.2383, 0.0193, 0.5441], ["Ga", 0.5657, 0.0183, 0.2567], ["O", 0.0222, 0.2175, 0.3174], ["N", 0.0298, 0.7328, 0.6174], ["Ti", 0.1725, 0.7732, 0.1683], ["N", 0.1925, 0.4677, 0.6615], ["Ga", 0.9491, 0.1826, 0.9434], ["O", 0.5921, 0.6605, 0.2412], ["Ga", 0.4069, 0.2103, 0.3952], ["Ga", 0.1348, 0.2532, 0.4295], ["Ti", 0.3435, 0.5121, 0.7363], ["Ga", 0.6604, 0.1178, 0.4762], ["N", 0.5795, 0.1676, 0.3389], ["O", 0.0841, 0.5959, 0.8599], ["O", 0.8317, 0.7075, 0.2372], ["O", 0.8075, 0.2188, 0.2242], ["Ga", 0.4806, 0.8598, 0.7931], ["Ti", 0.3465, 0.7344, 0.5788], ["O", 0.0352, 0.1632, 0.0806], ["Ti", 0.0986, 0.3449, 0.7234], ["Ga", 0.5065, 0.3448, 0.619], ["O", 0.2381, 0.6377, 0.4797]]}, "structure_after_r2scan": {"lattice_angstrom": [[11.435, -0.161, 0.036], [-0.161, 11.21, -0.144], [0.036, -0.144, 11.516]], "sites_fractional": [["Ga", 0.6958, 0.0796, 0.8829], ["N", 0.6402, 0.2151, 0.9679], ["Ga", 0.6977, 0.7951, 0.2457], ["O", 0.3588, 0.331, 0.0173], ["N", 0.7544, 0.4508, 0.852], ["N", 0.2478, 0.8651, 0.4887], ["O", 0.2136, 0.4683, 0.1395], ["Ga", 0.8623, 0.5518, 0.1526], ["O", 0.1847, 0.9788, 0.6921], ["Ga", 0.7038, 0.5028, 0.4841], ["N", 0.9734, 0.4558, 0.2115], ["Ti", 0.4877, 0.2097, 0.0221], ["N", 0.4028, 0.3722, 0.7485], ["N", 0.4465, 0.5476, 0.1], ["Ti", 0.0165, 0.7242, 0.9399], ["N", 0.6308, 0.4469, 0.6213], ["O", 0.5258, 0.3194, 0.1601], ["N", 0.2512, 0.1571, 0.463], ["O", 0.4153, 0.9898, 0.7378], ["O", 0.2702, 0.7091, 0.7078], ["O", 0.8958, 0.3131, 0.0101], ["O", 0.7086, 0.6532, 0.7389], ["O", 0.8965, 0.6938, 0.8096], ["O", 0.542, 0.1894, 0.583], ["O", 0.9775, 0.8615, 0.4133], ["Ga", 0.5211, 0.9167, 0.0371], ["Ti", 0.6691, 0.3081, 0.2431], ["N", 0.4569, 0.0632, 0.1035], ["Ga", 0.9563, 0.82, 0.2542], ["Ga", 0.7925, 0.0242, 0.123], ["Ti", 0.5731, 0.611, 0.6607], ["Ti", 0.1787, 0.5157, 0.976], ["Ti", 0.2645, 0.0598, 0.8207], ["O", 0.2116, 0.1984, 0.7633], ["O", 0.798, 0.271, 0.6374], ["O", 0.1538, 0.3739, 0.8885], ["Ga", 0.8525, 0.926, 0.4962], ["Ti", 0.3641, 0.3985, 0.163], ["O", 0.6023, 0.9427, 0.898], ["O", 0.967, 0.1818, 0.7863], ["O", 0.4068, 0.0159, 0.3253], ["Ga", 0.9627, 0.2951, 0.1667], ["Ga", 0.049, 0.8841, 0.701], ["O", 0.7175, 0.8619, 0.3906], ["Ti", 0.4602, 0.6387, 0.9541], ["O", 0.589, 0.981, 0.5311], ["N", 0.8231, 0.0929, 0.4723], ["N", 0.1902, 0.9664, 0.1874], ["Ga", 0.4307, 0.6479, 0.2411], ["O", 0.7006, 0.0745, 0.7277], ["Ga", 0.8985, 0.1094, 0.3267], ["O", 0.3792, 0.5087, 0.316], ["O", 0.8861, 0.6282, 0.0084], ["O", 0.4071, 0.3548, 0.4842], ["Ga", 0.6101, 0.5518, 0.1181], ["Ga", 0.1074, 0.7614, 0.4568], ["Ga", 0.3095, 0.2974, 0.8612], ["Ti", 0.6009, 0.8137, 0.5042], ["Ga", 0.1089, 0.5243, 0.2675], ["Ga", 0.7426, 0.3525, 0.9819], ["N", 0.6486, 0.9317, 0.1584], ["O", 0.9637, 0.423, 0.7279], ["Ga", 0.3151, 0.0776, 0.1961], ["Ga", 0.5507, 0.0559, 0.6735], ["Ga", 0.1212, 0.6178, 0.6945], ["O", 0.4119, 0.5662, 0.5894], ["O", 0.0255, 0.8365, 0.0816], ["O", 0.3921, 0.1544, 0.894], ["O", 0.8421, 0.5424, 0.5721], ["N", 0.3389, 0.7764, 0.2169], ["O", 0.1683, 0.4193, 0.3927], ["N", 0.727, 0.4447, 0.1256], ["N", 0.4305, 0.7985, 0.9515], ["O", 0.1783, 0.0263, 0.9465], ["N", 0.9212, 0.9846, 0.2125], ["O", 0.7067, 0.4056, 0.3595], ["N", 0.5102, 0.7816, 0.6519], ["O", 0.834, 0.0544, 0.9693], ["Ti", 0.0776, 0.9995, 0.0849], ["Ga", 0.3458, 0.8658, 0.3564], ["N", 0.0975, 0.7024, 0.2915], ["Ti", 0.7957, 0.4189, 0.6943], ["Ti", 0.3064, 0.4872, 0.4597], ["Ti", 0.8587, 0.6919, 0.6509], ["O", 0.3133, 0.5519, 0.9051], ["O", 0.7842, 0.816, 0.5957], ["Ti", 0.7669, 0.6116, 0.8892], ["Ti", 0.9128, 0.1553, 0.6353], ["O", 0.4923, 0.5965, 0.7998], ["O", 0.464, 0.7773, 0.4257], ["O", 0.0477, 0.8511, 0.8545], ["O", 0.9535, 0.9898, 0.6268], ["O", 0.6357, 0.6479, 0.5004], ["O", 0.6341, 0.6479, 0.9835], ["O", 0.0399, 0.2442, 0.5762], ["O", 0.3263, 0.2412, 0.2473], ["O", 0.1503, 0.6701, 0.0464], ["Ga", 0.2278, 0.022, 0.5428], ["Ga", 0.5514, 0.0462, 0.2439], ["O", 0.0169, 0.2235, 0.3155], ["N", 0.0324, 0.7307, 0.6136], ["Ti", 0.1856, 0.7804, 0.1677], ["N", 0.191, 0.4682, 0.6578], ["Ga", 0.9508, 0.1782, 0.9415], ["O", 0.5953, 0.6664, 0.241], ["Ga", 0.4012, 0.2075, 0.3968], ["Ga", 0.1268, 0.257, 0.431], ["Ti", 0.3402, 0.5156, 0.7365], ["Ga", 0.6595, 0.1259, 0.4738], ["N", 0.5778, 0.1821, 0.3423], ["O", 0.093, 0.6001, 0.8569], ["O", 0.8341, 0.708, 0.2249], ["O", 0.798, 0.1974, 0.2106], ["Ga", 0.4863, 0.8541, 0.8028], ["Ti", 0.3503, 0.74, 0.5781], ["O", 0.0393, 0.1663, 0.0777], ["Ti", 0.0931, 0.3436, 0.7213], ["Ga", 0.5004, 0.3416, 0.6202], ["O", 0.2474, 0.6392, 0.476]]}, "run_times": ["r²SCAN and HSE06 on the channel's crystal in our DFT code (4 atoms): 11 s on 16 vCPUs (Intel Xeon).", "melt, quench and vibrations of the glass with PET-MAD, 6 runs (119 atoms): 2,695 to 4,196 s each on 4 vCPUs (AMD EPYC).", "r²SCAN relaxation of the glass in our DFT code, 6 runs (119 atoms): 353 to 992 s each on 16 vCPUs (Intel Xeon).", "levels of the glass in our DFT code, once with HSE06 and twice with dielectric-dependent PBE0, 6 runs (119 atoms): 657 to 933 s each on 16 vCPUs (Intel Xeon).", "melt and quench of the insulator on the channel with PET-MAD, 10 runs (300 atoms): 1,339 to 2,531 s each on 16 vCPUs (AMD EPYC).", "r²SCAN relaxation of the stack in our DFT code, 10 runs (390 atoms): 458 to 1,403 s each on 16 vCPUs (Intel Xeon)."]}